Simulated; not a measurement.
{"material": "Hf0.5Zr0.5O2 with Gd on 6.25% of the cation sites and compensating vacancies on 1.56% of the O sites, as a (111) film at -3% biaxial strain", "wanted": "its permittivity, stiffness and piezoelectric constants", "series": ["Hf0.5Zr0.5O2 with 2 X on cation sites and 1 anion vacancy, in a cell of 32 formula units, as a (111) film at -3% strain: the element X changes", "Hf0.5Zr0.5O2 with 2 Gd on cation sites and 1 anion vacancy, in a cell of 32 formula units, as a (111) film: the strain changes", "Fluorite oxides with 2 Gd on cation sites and 1 anion vacancy, in a cell of 32 formula units, as a (111) film at -3% strain: the host changes"], "method": "Plane-wave PAW DFT in our DFT code, at 0 K, in a neutral periodic cell of 32 formula units, Hf15Zr15Gd2O63, with a smooth cutoff centred at 570 eV (510 in HSE06). Structures were searched with the learned potential PET-MAD, and relaxed on the forces of r²SCAN+rVV10. The cations are in one fixed quasi-random arrangement. Vacancies and guest anions are on the lowest sites that a search of each stress-free phase found. The search for the tetragonal phase leans against forms in which Hf and Zr lose their eighth bond, so such a form can lie lower. The film is a bulk cell with no surfaces, whose plane is held at this strain from the same composition's stress-free polar phase (positive is tensile). It can stretch and shear out of that plane. The other phases are clamped to that plane, each in the lowest of the orientations that fit it best. One that wasn't found may last in an orientation that fits less well. The 4f shell of Gd is held in the core. Values in r²SCAN, PBEsol and LDA are each relaxed again in that functional, on its own lattice. Gaps are between the last filled and the first empty level on four k-points that include Γ, after a search for lower electronic states, and HSE06's are on the r²SCAN+rVV10 structures. Optical permittivities and Born charges are by perturbation theory, on k-points that our DFT code refines. The ions' harmonic response, the stiffness and the Berry phases are by finite differences on the k-point (¼, ¼, ¼).", "definitions": "Permittivities are relative and at fixed strain, stiffnesses are at fixed field, and piezoelectric constants are the proper ones. All are those of one domain, with no part from moving walls, hopping defects or a change of phase. Axes 1, 2 and 3 are x, y and z, which lie along or near each cell's a, b and c. In the polar phase a is the long axis, and c points along the polarisation as counted from the fluorite structure. The tetragonal phase has a cell like the fluorite's, and its fourfold axis is that of its largest shift, which is usually a. d33f is along the normal of the film, with the plane across it clamped. A mean is a third of the trace. Stiffnesses are the slopes of the stress in the strained state, and C13 is that of σ3. The effective polar frequency is that at which one vibration with all the Born charges' strength would give the ions' part of the permittivity. The shifts are means along axis 3, for a field or a strain along it, and linearity is tested only there. Coordinations are Hoppe's effective ones.", "known_errors": ["Mean errors of r²SCAN+rVV10 against measurements at room temperature, with marks that were set beforehand: monoclinic and polar fluorites' static permittivity, 17% on 4 values (mark 25%); bulk yttria-stabilised zirconia's static permittivity, 21% on 4 values (mark 20%) and 44% on 1 change with doping, which misses; doped tetragonal and cubic films' static permittivity, 41% on 6 values (mark 25%), which misses; yttria-stabilised zirconia's optical permittivity, 9% on 1 value (mark 10%).", "For HfO2 and its alloys alone, the sizes were off by these amounts: static permittivity −31 to +145% (8 values).", "For ZrO2 and its alloys alone, the sizes were off by these amounts: static permittivity −11 to +27% (6 values); optical permittivity +9% (1 value).", "Laboratories differ by up to about half on these permittivities. Stiffnesses, piezoelectric constants, strained films and uncompensated vacancies weren't checked against measurements.", "Against denser k-meshes, in one or two doped cells, the semilocal permittivities, stiffnesses and e33 moved by 0.2% at most, and the shears' e by under 2%, but the one k-point splits tetragonal HfO2's two equal principal values by up to 6%.", "In 16 polar cells VASP, along our DFT code's patterns of shifts, differed on average by 2.9% in the ions' part of ε33, 3.7% in e33 and 0.6% in C33.", "In 3 doped hafnias, the standard deviation between two or three quasi-random arrangements was 0 to 2% in the monoclinic phase's mean static permittivity, 1 to 5% in the polar one's, 18 to 39% in the tetragonal one's and 7 to 43% in e33.", "In 5 doped zirconias, the standard deviation between two or three quasi-random arrangements was 0 to 1% in the monoclinic phase's mean static permittivity, 1 to 10% in the polar one's, 2 to 7% in the tetragonal one's and 3 to 32% in e33."], "doubts": ["Some of these results are doubtful; see the notes after them."], "phases": {"polar orthorhombic (Pca2₁)": {"mean_static_permittivity": {"r²SCAN+rVV10": 22.9, "r²SCAN": 23.7, "PBEsol": 24.5, "LDA": 24.1}, "static_permittivity_normal_to_the_film": {"r²SCAN+rVV10": 23.8, "r²SCAN": 24.9, "PBEsol": 25.3, "LDA": 24.0}, "static_permittivity_11_22_33": {"r²SCAN+rVV10": [19.2, 22.9, 26.6], "r²SCAN": [19.8, 23.8, 27.5], "PBEsol": [20.4, 24.9, 28.3], "LDA": [19.5, 23.9, 28.8]}, "mean_optical_permittivity": {"r²SCAN+rVV10": 4.85, "r²SCAN": 4.82, "PBEsol": 5.27, "LDA": 5.28}, "e33_C_per_m2": {"r²SCAN+rVV10": -2.43, "r²SCAN": -2.04, "PBEsol": -2.29, "LDA": -2.9}, "e31_C_per_m2": {"r²SCAN+rVV10": -0.69, "r²SCAN": -0.78, "PBEsol": -0.51, "LDA": -0.08}, "e32_C_per_m2": {"r²SCAN+rVV10": -1.99, "r²SCAN": -1.89, "PBEsol": -1.88, "LDA": -2.05}, "e15_C_per_m2": {"r²SCAN+rVV10": -0.06, "r²SCAN": -0.13, "PBEsol": -0.03, "LDA": 0.11}, "e24_C_per_m2": {"r²SCAN+rVV10": 0.84, "r²SCAN": 0.87, "PBEsol": 0.93, "LDA": 1.0}, "d33f_pm_per_V": {"r²SCAN+rVV10": -5.68, "r²SCAN": -6.45, "PBEsol": -5.61, "LDA": -5.39}, "C11_C22_C33_GPa": {"r²SCAN+rVV10": [421, 399, 381], "r²SCAN": [403, 401, 396], "PBEsol": [401, 387, 374], "LDA": [429, 405, 377]}, "C23_C13_C12_GPa": {"r²SCAN+rVV10": [135, 152, 187], "r²SCAN": [139, 145, 176], "PBEsol": [136, 152, 182], "LDA": [141, 175, 204]}, "C44_C55_C66_GPa": {"r²SCAN+rVV10": [86, 82, 123], "r²SCAN": [83, 75, 115], "PBEsol": [78, 75, 115], "LDA": [81, 80, 123]}, "gap_eV": {"r²SCAN+rVV10": 3.75, "r²SCAN": 3.84, "PBEsol": 3.34, "LDA": 3.29, "HSE06": 4.85}, "lattice_constants_A": {"r²SCAN+rVV10": [5.194, 5.013, 5.064], "r²SCAN": [5.209, 5.027, 5.082], "PBEsol": [5.185, 5.009, 5.061], "LDA": [5.138, 4.972, 5.02]}, "what_explains_them_in_r²SCAN+rVV10": {"angles_deg": [87.4, 87.7, 87.9], "volume_per_cation_site_A3": 32.88, "density_g_per_cm3": 8.471, "by_element": {"Gd": {"coordination": 6.4, "bond_A": 2.273, "bader_charge_e": 2.19, "mean_born_charge_e": 4.06, "shift_against_O_pm_per_MV_per_cm": 1.12, "shift_against_O_pm_per_percent_of_strain": -2.51}, "Hf": {"coordination": 6.7, "bond_A": 2.109, "bader_charge_e": 2.72, "mean_born_charge_e": 5.22, "shift_against_O_pm_per_MV_per_cm": 0.92, "shift_against_O_pm_per_percent_of_strain": -1.57}, "Zr": {"coordination": 6.6, "bond_A": 2.12, "bader_charge_e": 2.68, "mean_born_charge_e": 5.3, "shift_against_O_pm_per_MV_per_cm": 0.92, "shift_against_O_pm_per_percent_of_strain": -1.55}, "O": {"coordination": 3.4, "bond_A": 2.119, "bader_charge_e": -1.35, "mean_born_charge_e": -2.63}}, "mean_stress_in_the_plane_GPa": -12.4, "anions'_mean_polar_shift_A": 0.279, "vacancies'_and_guest_anions'_sites": [{"what": "anion vacancy", "bonded_sites": ["Gd", "Hf", "Zr"], "nearest_dopant_A": 2.0}], "effective_polar_frequency_per_cm": 308, "ions'_part_of_the_permittivity_33": {"linear": 21.8, "between fields of ±1 MV/cm": 21.9}, "with_the_ions_clamped": {"e33_C_per_m2": 0.61, "C33_GPa": 467}, "ions'_part_of_e33_C_per_m2": {"linear": -3.05, "between strains of ±0.5%": -3.05}}}, "tetragonal (P4₂/nmc)": {"orientation": "It has its fourfold axis at about 55° to the film's normal.", "mean_static_permittivity": {"r²SCAN+rVV10": 26.5, "PBEsol": 27.1, "LDA": 32.9}, "static_permittivity_normal_to_the_film": {"r²SCAN+rVV10": 26.8, "PBEsol": 26.4, "LDA": 38.6}, "static_permittivity's_principal_values": {"r²SCAN+rVV10": [19.0, 26.9, 33.7], "PBEsol": [20.1, 26.5, 34.8], "LDA": [20.2, 34.5, 43.9]}, "mean_optical_permittivity": {"r²SCAN+rVV10": 4.79, "PBEsol": 5.19, "LDA": 5.27}, "gap_eV": {"r²SCAN+rVV10": 4.57, "PBEsol": 4.06, "LDA": 4.04, "HSE06": 5.72}, "lattice_constants_A": {"r²SCAN+rVV10": [5.12, 5.211, 5.11], "PBEsol": [5.117, 5.213, 5.107], "LDA": [5.067, 5.102, 5.05]}, "share_of_Hf_and_Zr_with_eight_bonds_of_those_that_vacancies_allow": {"r²SCAN+rVV10": 0.23, "PBEsol": 0.19, "LDA": 0.69}, "no_value": {"r²SCAN": "It distorted past our own limits for counting it as that phase. It ended 0.37 Å rms from the pure tetragonal phase, with 2 atoms over 0.7 Å from its sites, and 43% of the way to the monoclinic phase."}, "what_explains_them_in_r²SCAN+rVV10": {"angles_deg": [84.9, 88.0, 86.6], "volume_per_cation_site_A3": 33.87, "density_g_per_cm3": 8.224, "by_element": {"Gd": {"coordination": 7.7, "bond_A": 2.341, "bader_charge_e": 2.22, "mean_born_charge_e": 4.01, "shift_against_O_pm_per_MV_per_cm": 0.97}, "Hf": {"coordination": 6.4, "bond_A": 2.114, "bader_charge_e": 2.72, "mean_born_charge_e": 5.16, "shift_against_O_pm_per_MV_per_cm": 1.06}, "Zr": {"coordination": 6.6, "bond_A": 2.143, "bader_charge_e": 2.69, "mean_born_charge_e": 5.3, "shift_against_O_pm_per_MV_per_cm": 1.18}, "O": {"coordination": 3.3, "bond_A": 2.14, "bader_charge_e": -1.36, "mean_born_charge_e": -2.62}}, "mean_stress_in_the_plane_GPa": -2.5, "anions'_mean_tetragonal_shift_along_a_b_c_A": [0.0, 0.27, 0.04], "vacancies'_and_guest_anions'_sites": [{"what": "anion vacancy", "bonded_sites": ["Hf", "Hf", "Hf", "Zr"], "nearest_dopant_A": 4.3}], "effective_polar_frequency_per_cm": 273, "ions'_part_of_the_permittivity_33": {"linear": 27.3, "between fields of ±1 MV/cm": 27.7}}}, "monoclinic (P2₁/c)": {"not_found": "It relaxed to a structure nearer to the tetragonal phase. It ended 0.36 Å rms from the pure tetragonal phase, with 3 atoms over 0.7 Å from its sites, and 42% of the way to the monoclinic phase."}}, "changes": {"from": "Hf0.5Zr0.5O2 with Gd on 6.25% of the cation sites and compensating vacancies on 1.56% of the O sites, as a (111) film at 0% biaxial strain", "the polar phase's static permittivity normal to the film": {"r²SCAN+rVV10": 0.9, "r²SCAN": 1.3, "PBEsol": 1.1, "LDA": 1.1, "methods_agree_on_the_sign": "yes"}, "the polar phase's e33, in C/m²": {"r²SCAN+rVV10": -0.98, "r²SCAN": -0.77, "PBEsol": -0.96, "LDA": -1.37, "methods_agree_on_the_sign": "yes"}, "the polar phase's d33 with its plane clamped, in pm/V": {"r²SCAN+rVV10": -3.31, "r²SCAN": -4.0, "PBEsol": -3.51, "LDA": -3.59, "methods_agree_on_the_sign": "yes"}, "the tetragonal phase's static permittivity normal to the film, with its fourfold axis at about 55° to the film's normal": {"r²SCAN+rVV10": -10.5, "PBEsol": -12.9, "LDA": 4.1, "methods_agree_on_the_sign": "no", "note": "In at least one method the other case's tetragonal cell is far from its pure phase."}}, "r²SCAN+rVV10_structure_of_the_polar_phase": {"cell_A": [[10.384, 0.209, 0.241], [0.162, 10.021, 0.241], [0.162, 0.209, 10.125]], "fractional_positions": {"Gd": "0.9932 0.0016 0.9940; 0.7578 0.4915 0.7445", "Hf": "0.9846 0.9915 0.5009; 0.0194 0.7585 0.2512; 0.9854 0.4923 0.4965; 0.0127 0.2572 0.7494; 0.7341 0.7607 0.4954; 0.7332 0.2565 0.4990; 0.5014 0.7629 0.7419; 0.5153 0.7584 0.2485; 0.4873 0.4916 0.0043; 0.4862 0.4888 0.5019; 0.5147 0.2547 0.7538; 0.2661 0.9885 0.2460; 0.2353 0.7573 0.9992; 0.2318 0.7583 0.4970; 0.2330 0.2623 0.0051", "Zr": "0.0179 0.7550 0.7513; 0.9873 0.4922 0.0006; 0.0191 0.2596 0.2557; 0.7631 0.9833 0.7467; 0.7674 0.9919 0.2537; 0.7431 0.7674 0.0189; 0.7659 0.4895 0.2504; 0.7330 0.2589 0.0041; 0.4888 0.9955 0.9935; 0.4852 0.9959 0.4965; 0.5156 0.2577 0.2531; 0.2586 0.9896 0.7489; 0.2633 0.4838 0.7475; 0.2668 0.4904 0.2512; 0.2334 0.2570 0.4995", "O": "0.8644 0.8482 0.8740; 0.8813 0.8459 0.6234; 0.8731 0.8533 0.3778; 0.8796 0.8480 0.1330; 0.9296 0.5917 0.8212; 0.8217 0.5917 0.5519; 0.9383 0.5846 0.3093; 0.8122 0.5840 0.0611; 0.8730 0.3417 0.8785; 0.8813 0.3502 0.6213; 0.8685 0.3549 0.3780; 0.8839 0.3552 0.1279; 0.9256 0.0848 0.7919; 0.8104 0.0810 0.5619; 0.9338 0.0881 0.3200; 0.8105 0.0919 0.0784; 0.6198 0.8549 0.8704; 0.6288 0.8888 0.6233; 0.6156 0.8907 0.3727; 0.6318 0.9007 0.1255; 0.5784 0.6466 0.5862; 0.6874 0.6646 0.3160; 0.5716 0.6564 0.0690; 0.6110 0.3824 0.8793; 0.6258 0.3811 0.6218; 0.6193 0.3949 0.3747; 0.6323 0.3943 0.1275; 0.6705 0.1393 0.8353; 0.5642 0.1540 0.5733; 0.6815 0.1592 0.3266; 0.5604 0.1594 0.0741; 0.3662 0.8534 0.8715; 0.3781 0.8510 0.6180; 0.3677 0.8519 0.3708; 0.3883 0.8531 0.1189; 0.4549 0.5864 0.8212; 0.3240 0.5921 0.5729; 0.4369 0.5886 0.3206; 0.3210 0.5901 0.0713; 0.3676 0.3535 0.8746; 0.3818 0.3492 0.6246; 0.3714 0.3563 0.3780; 0.3815 0.3516 0.1254; 0.4285 0.0827 0.8113; 0.3142 0.0867 0.5690; 0.4320 0.0864 0.3163; 0.3188 0.0871 0.0654; 0.1226 0.8803 0.8658; 0.1318 0.8929 0.6199; 0.1174 0.8947 0.3724; 0.1427 0.8867 0.1279; 0.1906 0.6508 0.8238; 0.0703 0.6537 0.5706; 0.1856 0.6589 0.3239; 0.0647 0.6620 0.0678; 0.1170 0.3894 0.8737; 0.1317 0.3921 0.6257; 0.1200 0.3940 0.3746; 0.1362 0.4025 0.1259; 0.1726 0.1503 0.8335; 0.0641 0.1591 0.5665; 0.1889 0.1587 0.3218; 0.0736 0.1713 0.0834"}}, "notes_on_the_results": {"doubts": ["In every method the tetragonal cell has distorted with the cell's own period, and only 19 to 69% of the Hf and Zr that could have eight bonds keep them. That can halve its permittivity."]}, "run_times": ["one phase's search with PET-MAD, and its r²SCAN+rVV10 relaxations in our DFT code, 3 runs (95 atoms): 1,037 to 1,419 s each on 4 vCPUs (AMD EPYC).", "one phase's search with PET-MAD, and its r²SCAN+rVV10 relaxations in our DFT code, 3 runs (95 atoms): 1,572 to 1,652 s each on 8 vCPUs (AMD EPYC).", "one phase's r²SCAN+rVV10 relaxations in our DFT code as a clamped film, with starts and steps from PET-MAD, 3 runs (95 atoms): 318 to 538 s each on 8 vCPUs (AMD EPYC, Intel Xeon).", "r²SCAN+rVV10 relaxations and responses to fields and strains, for 2 phases, in our DFT code (95 atoms): 4,351 s on 16 vCPUs (Intel Xeon Platinum 8488C).", "the phases relaxed again in r²SCAN, in our DFT code, with steps from PET-MAD (95 atoms): 359 s on 8 vCPUs (AMD EPYC).", "r²SCAN relaxations and responses to fields and strains, for 1 phase, in our DFT code (95 atoms): 1,359 s on 16 vCPUs (Intel Xeon).", "the phases relaxed again in PBEsol, in our DFT code, with steps from PET-MAD (95 atoms): 191 s on 8 vCPUs (AMD EPYC).", "PBEsol relaxations and responses to fields and strains, for 2 phases, in our DFT code (95 atoms): 1,251 s on 16 vCPUs (AMD EPYC).", "the phases relaxed again in LDA, in our DFT code, with steps from PET-MAD (95 atoms): 232 s on 8 vCPUs (AMD EPYC).", "LDA relaxations and responses to fields and strains, for 2 phases, in our DFT code (95 atoms): 1,935 s on 16 vCPUs (Intel Xeon 6975P-C).", "HSE06 single points in our DFT code, with a search for lower electronic states (95 atoms): 1,607 s on 16 vCPUs (Intel Xeon)."]}